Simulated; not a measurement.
{"material": "amorphous SiO₂/largely crystalline HfO₂ with an oxide layer of 75% Nb and 25% Al", "family": "dipole layers between amorphous silica and largely crystalline hafnia", "design": {"dopant": "Nb", "codopant": "Al", "share": 25}, "added_cations_1e14_per_cm2": {"Al": 1.81, "Nb": 5.44}, "method": "Learned potentials made this structure. NEP89 quenched the two films, and PET-MAD relaxed them, and then, with every mass set to 25 u, melted the middle of the stack at 5000 K, held it at 3200 K for 4.5 ps, cooled it to 1400 K in 9 ps and then to 100 K, and relaxed it. r²SCAN at 500 eV (PAW, Γ point, dipole correction) then relaxed it for up to 12 steps, towards 0.12 eV/Å. Atoms tagged 0 stayed where the potentials put them, and those tagged 2 moved as one body. The undoped stacks' and crystalline oxides' values were calculated beforehand in the DFT code, with the same PAW files. A threshold shift is the vacuum step of a blank, which is the same stack with a layer of HfO₂, less this stack's.", "check_against_measurements": "This method missed its check: for six elements, differences between mean shifts were 0.32 V off, where 0.25 was allowed and predicting no change gives 0.44. That supports a large change's direction, and not its size. The other quantities are unchecked. Measured with Al alone, in other stacks: +40 mV for each 10¹⁴/cm² (Suarez-Segovia et al., IEEE Electron Device Letters), and +0.12 V for 0.56 nm of its oxide (Zheng et al., IEEE Transactions on Electron Devices, 2022). No measured shift was compared for Nb.", "limits": "There is no silicon channel, gate metal or fixed charge, and the layer was put at the interface by hand. The potentials have no explicit long-range electrostatics. PET-MAD's energies favour large dipoles more than r²SCAN's do, so it probably exaggerates differences between layers. The slab's free faces can set its gap. The melt's height is fixed by an assumed volume for each oxide, which the added thickness mostly repeats.", "note": "This is one small glass. Its step scatters from glass to glass by 0.6 to 1.2 V, depending on the layer, so only the mean of many is a prediction. A state's shares are as the DFT code divides it among the atoms, and another division would give other shares.", "zero_of_the_shifts": "The blank only adds HfO₂ to HfO₂, which should shift nothing, yet its vacuum step lies 0.26 ± 0.05 V from that of the stack with no layer, for an unknown cause. So the zero of these shifts is unsure by about that much, and those from the blank were mostly more negative than the measured ones. This layer's mean shift is negative from the blank and positive from the stack with no layer, so the calculation doesn't show which way it moves a threshold.", "threshold_shift_of_all_cells_V": {"mean": -0.023, "standard_error": 0.067, "cells": 127, "mean_from_the_stack_with_no_layer": 0.238}, "r2SCAN": {"vacuum_step_hafnia_less_silica_eV": -1.005, "slab_gap_eV": 3.37, "highest_filled_state_shares": {"Si": 0.0, "O": 0.95, "Hf": 0.05, "Nb": 0.0, "Al": 0.0}, "lowest_empty_state_shares": {"Si": 0.01, "O": 0.31, "Hf": 0.03, "Nb": 0.65, "Al": 0.0}, "threshold_shift_V": -0.927, "largest_force_left_eV_per_angstrom": 0.108, "dopants": {"Al": {"effective_coordination_number": 4.44, "oxygen_bond_angstrom": 1.81, "share_of_its_oxygens_on_Si": 0.0, "share_of_its_oxygens_on_Hf": 0.78}, "Nb": {"effective_coordination_number": 4.25, "oxygen_bond_angstrom": 1.88, "share_of_its_oxygens_on_Si": 0.27, "share_of_its_oxygens_on_Hf": 0.36}}, "Si_O_Si_bridges": 44, "oxygens_on_one_Si": 7, "O_O_bonds": 0}, "structure_from_the_learned_potentials": {"cell_angstrom": [10.5, 10.5, 30.0], "elements": "Si O O O O Si Si O O O Si O Si O O Si Si O Si Si O O O O O O O Si O O Si O O O O O O O Si O Si Si O O Si O Si O O O O Si O O O O Si O O O Si O O Si O O Si O O Si Si Si O Hf Hf O O O O O O O O Hf O Hf O O O O O Hf O Hf O Hf O O O O O Hf Hf O O Hf Hf O O O O O Hf Hf O O O O Hf Hf O O O O Hf Hf O O O O Hf Hf O O Hf Hf O Hf Hf O O O Hf O Nb O Al O O Nb O O O Al O O O O Nb O Nb O O Nb O O O O O Nb", "tags": "00000101101101110010101010110010110000110110010101101101111000011010010022122212111111222121212112212111221211122211112212211211122222211221221111111111111111111111111111", "positions_angstrom": [[2.89, 8.423, 6.025], [7.888, 6.806, 6.373], [8.286, 2.009, 7.351], [9.665, 8.575, 5.877], [4.387, 8.602, 5.449], [9.38, 1.45, 12.748], [6.776, 9.222, 8.906], [4.175, 3.371, 10.032], [3.383, 2.66, 14.874], [8.072, 8.752, 8.042], [0.285, 9.566, 12.295], [10.08, 4.75, 10.953], [1.938, 3.24, 7.092], [7.323, 10.484, 9.78], [3.013, 5.28, 16.271], [9.243, 5.679, 10.112], [1.843, 8.073, 8.566], [3.144, 2.26, 6.612], [8.383, 7.483, 12.226], [1.388, 6.0, 6.566], [6.242, 2.113, 10.78], [4.971, 0.527, 5.86], [1.749, 8.94, 12.579], [1.742, 9.541, 5.667], [8.442, 6.933, 10.692], [8.966, 5.626, 8.561], [8.59, 6.325, 13.324], [7.466, 5.706, 14.289], [0.643, 9.047, 8.025], [0.4, 2.81, 6.788], [0.432, 1.191, 10.335], [2.182, 4.626, 6.329], [4.192, 8.024, 11.884], [9.13, 2.457, 13.993], [7.006, 9.18, 5.614], [5.868, 2.868, 6.304], [1.496, 6.551, 8.098], [10.315, 5.756, 6.269], [2.589, 7.854, 11.703], [6.037, 8.238, 9.97], [8.16, 8.385, 6.448], [6.811, 0.665, 11.176], [7.964, 0.798, 12.288], [10.125, 0.452, 6.397], [8.85, 5.644, 6.938], [2.008, 1.618, 10.371], [0.329, 9.528, 6.487], [2.166, 8.062, 10.137], [4.987, 1.571, 8.363], [10.067, 2.058, 11.413], [2.166, 6.42, 12.265], [9.874, 1.693, 7.369], [5.159, 7.629, 17.182], [5.603, 10.219, 11.709], [2.157, 7.042, 5.589], [8.295, 7.985, 17.08], [5.639, 8.606, 11.507], [2.072, 4.026, 11.31], [6.888, 8.085, 12.412], [5.635, 9.435, 7.779], [4.702, 1.822, 6.771], [6.578, 3.609, 8.665], [3.113, 8.473, 7.642], [2.352, 4.862, 12.639], [9.59, 8.503, 12.424], [1.97, 3.516, 8.677], [2.574, 3.129, 10.111], [10.328, 1.296, 8.854], [8.047, 4.34, 6.474], [5.5, 2.671, 9.462], [7.188, 3.207, 7.196], [5.518, 9.542, 6.166], [3.48, 2.159, 22.723], [10.479, 0.689, 24.116], [1.701, 7.445, 19.124], [6.975, 2.158, 22.728], [5.224, 4.646, 24.493], [5.23, 7.087, 24.544], [5.202, 9.166, 20.882], [5.231, 9.896, 24.489], [1.54, 0.851, 20.744], [10.399, 0.292, 13.285], [8.583, 5.966, 20.308], [3.271, 10.179, 20.491], [8.543, 2.318, 17.08], [10.424, 4.771, 20.304], [10.476, 4.686, 22.536], [10.474, 7.41, 22.731], [10.484, 9.938, 22.532], [6.452, 1.14, 19.631], [1.732, 9.893, 24.487], [4.771, 5.283, 17.415], [3.476, 4.687, 22.537], [3.509, 4.966, 20.459], [10.477, 2.161, 22.73], [6.867, 4.875, 20.38], [1.648, 8.772, 20.84], [3.477, 7.408, 22.733], [8.725, 4.646, 24.491], [6.274, 5.921, 18.625], [6.981, 7.406, 22.724], [1.86, 2.202, 19.151], [8.862, 7.478, 18.967], [1.904, 3.554, 20.718], [1.731, 1.834, 24.539], [3.48, 0.688, 24.114], [8.421, 2.143, 19.231], [8.723, 7.09, 24.551], [3.506, 6.289, 18.796], [5.185, 3.501, 20.922], [8.605, 3.554, 20.854], [3.483, 9.932, 22.532], [6.978, 5.94, 24.12], [8.726, 3.276, 23.018], [5.168, 6.203, 20.842], [6.553, 6.918, 14.855], [5.454, 4.215, 15.836], [8.859, 0.88, 20.849], [6.976, 0.691, 24.118], [8.727, 8.526, 23.016], [3.434, 8.813, 19.056], [1.725, 4.642, 24.492], [8.731, 9.899, 24.484], [6.833, 3.429, 18.93], [7.224, 10.033, 20.448], [1.726, 8.524, 23.015], [1.721, 6.015, 20.612], [10.137, 10.002, 16.118], [5.543, 1.791, 14.018], [5.225, 1.839, 24.546], [5.226, 3.278, 23.018], [5.23, 8.524, 23.017], [1.721, 7.085, 24.545], [6.978, 9.936, 22.535], [10.472, 5.938, 24.121], [5.14, 7.658, 19.364], [4.969, 9.459, 14.967], [1.728, 3.276, 23.016], [3.474, 5.938, 24.123], [7.201, 10.053, 16.124], [8.725, 1.839, 24.545], [6.978, 4.684, 22.536], [10.421, 10.14, 20.333], [0.031, 6.114, 18.752], [5.13, 3.607, 14.114], [0.154, 4.01, 16.136], [8.661, 9.758, 17.026], [0.004, 8.646, 18.872], [8.753, 0.047, 18.624], [1.332, 9.814, 16.795], [6.651, 4.582, 13.45], [0.3, 10.141, 10.779], [3.929, 4.6, 13.046], [5.259, 2.465, 19.378], [1.485, 4.387, 13.901], [1.778, 8.076, 17.068], [10.394, 3.03, 19.144], [2.084, 2.719, 17.222], [2.077, 3.837, 15.724], [2.531, 0.116, 15.592], [9.058, 3.325, 15.683], [6.971, 8.457, 19.215], [8.881, 8.713, 20.855], [4.334, 0.795, 15.321], [8.114, 4.943, 15.565], [3.779, 1.402, 19.556], [4.149, 3.845, 18.696], [1.239, 0.337, 18.387], [4.89, 1.215, 16.889], [6.249, 8.456, 15.926]]}, "structure_after_r2SCAN": {"cell_angstrom": [10.5, 10.5, 30.0], "elements": "Si O O O O Si Si O O O Si O Si O O Si Si O Si Si O O O O O O O Si O O Si O O O O O O O Si O Si Si O O Si O Si O O O O Si O O O O Si O O O Si O O Si O O Si O O Si Si Si O Hf Hf O O O O O O O O Hf O Hf O O O O O Hf O Hf O Hf O O O O O Hf Hf O O Hf Hf O O O O O Hf Hf O O O O Hf Hf O O O O Hf Hf O O O O Hf Hf O O Hf Hf O Hf Hf O O O Hf O Nb O Al O O Nb O O O Al O O O O Nb O Nb O O Nb O O O O O Nb", "tags": "00000101101101110010101010110010110000110110010101101101111000011010010022122212111111222121212112212111221211122211112212211211122222211221221111111111111111111111111111", "positions_angstrom": [[2.89, 8.423, 6.025], [7.888, 6.806, 6.373], [8.286, 2.009, 7.351], [9.665, 8.575, 5.877], [4.387, 8.602, 5.449], [9.366, 1.365, 12.766], [6.776, 9.222, 8.906], [4.166, 3.367, 10.026], [3.327, 2.61, 14.945], [8.072, 8.752, 8.042], [0.296, 9.496, 12.274], [10.032, 4.554, 10.875], [1.938, 3.24, 7.092], [7.31, 10.49, 9.766], [2.904, 5.226, 16.318], [9.218, 5.567, 10.113], [1.843, 8.073, 8.566], [3.144, 2.26, 6.612], [8.384, 7.41, 12.26], [1.388, 6.0, 6.566], [6.226, 2.096, 10.782], [4.971, 0.527, 5.86], [1.768, 8.893, 12.568], [1.742, 9.541, 5.667], [8.411, 6.779, 10.759], [8.966, 5.626, 8.561], [8.564, 6.292, 13.402], [7.424, 5.68, 14.362], [0.643, 9.047, 8.025], [0.4, 2.81, 6.788], [0.432, 1.156, 10.335], [2.182, 4.626, 6.329], [4.218, 7.973, 11.87], [9.076, 2.358, 14.011], [7.006, 9.18, 5.614], [5.868, 2.868, 6.304], [1.496, 6.551, 8.098], [10.315, 5.756, 6.269], [2.614, 7.807, 11.694], [6.072, 8.218, 9.971], [8.16, 8.385, 6.448], [6.798, 0.646, 11.17], [7.95, 0.736, 12.279], [10.125, 0.452, 6.397], [8.85, 5.644, 6.938], [2.007, 1.591, 10.353], [0.329, 9.528, 6.487], [2.188, 8.04, 10.131], [4.987, 1.571, 8.363], [10.079, 1.981, 11.45], [2.194, 6.37, 12.251], [9.874, 1.693, 7.369], [5.027, 7.591, 17.23], [5.596, 10.188, 11.697], [2.157, 7.042, 5.589], [8.07, 8.012, 17.142], [5.66, 8.576, 11.506], [2.066, 3.972, 11.341], [6.906, 8.064, 12.422], [5.635, 9.435, 7.779], [4.702, 1.822, 6.771], [6.578, 3.609, 8.665], [3.113, 8.473, 7.642], [2.35, 4.815, 12.67], [9.635, 8.391, 12.37], [1.97, 3.516, 8.677], [2.563, 3.11, 10.113], [10.328, 1.296, 8.854], [8.047, 4.34, 6.474], [5.496, 2.672, 9.463], [7.188, 3.207, 7.196], [5.518, 9.542, 6.166], [3.267, 2.172, 22.785], [10.266, 0.701, 24.178], [1.493, 7.442, 19.177], [6.762, 2.171, 22.79], [5.011, 4.659, 24.555], [5.017, 7.1, 24.606], [4.988, 9.181, 20.936], [5.018, 9.908, 24.551], [1.325, 0.859, 20.81], [10.374, 0.189, 13.289], [8.389, 5.983, 20.403], [3.06, 10.184, 20.549], [8.367, 2.28, 17.116], [10.224, 4.773, 20.369], [10.263, 4.699, 22.598], [10.261, 7.423, 22.793], [10.272, 9.95, 22.594], [6.249, 1.152, 19.695], [1.519, 9.905, 24.549], [4.637, 5.286, 17.486], [3.264, 4.7, 22.599], [3.311, 4.977, 20.516], [10.264, 2.174, 22.792], [6.676, 4.879, 20.45], [1.444, 8.777, 20.891], [3.264, 7.42, 22.795], [8.512, 4.659, 24.554], [6.123, 5.934, 18.715], [6.769, 7.418, 22.787], [1.643, 2.198, 19.219], [8.642, 7.476, 19.05], [1.694, 3.565, 20.778], [1.518, 1.847, 24.601], [3.267, 0.701, 24.176], [8.219, 2.149, 19.274], [8.51, 7.103, 24.613], [3.32, 6.298, 18.845], [4.988, 3.508, 20.989], [8.404, 3.56, 20.907], [3.27, 9.945, 22.594], [6.765, 5.953, 24.182], [8.513, 3.289, 23.08], [4.959, 6.216, 20.899], [6.494, 6.886, 14.904], [5.372, 4.192, 15.931], [8.654, 0.893, 20.901], [6.763, 0.703, 24.181], [8.514, 8.539, 23.078], [3.231, 8.828, 19.102], [1.512, 4.655, 24.554], [8.518, 9.912, 24.546], [6.636, 3.432, 18.987], [7.013, 10.054, 20.514], [1.514, 8.536, 23.078], [1.523, 6.024, 20.663], [9.979, 10.006, 16.18], [5.502, 1.739, 14.152], [5.012, 1.852, 24.608], [5.014, 3.291, 23.08], [5.017, 8.537, 23.079], [1.508, 7.098, 24.607], [6.765, 9.949, 22.597], [10.26, 5.951, 24.183], [4.937, 7.674, 19.42], [4.851, 9.393, 15.04], [1.515, 3.289, 23.078], [3.262, 5.951, 24.185], [7.056, 10.06, 16.138], [8.512, 1.852, 24.607], [6.766, 4.696, 22.599], [10.213, 10.143, 20.389], [-0.181, 6.11, 18.816], [5.09, 3.553, 14.216], [0.051, 3.828, 16.116], [8.492, 9.783, 17.082], [-0.213, 8.637, 18.92], [8.56, 0.055, 18.684], [1.172, 9.814, 16.857], [6.617, 4.529, 13.552], [0.316, 10.098, 10.766], [3.911, 4.525, 13.099], [5.056, 2.477, 19.454], [1.461, 4.375, 13.931], [1.584, 8.071, 17.126], [10.197, 3.046, 19.192], [1.992, 2.692, 17.294], [1.998, 3.769, 15.764], [2.404, 0.098, 15.672], [8.923, 3.235, 15.696], [6.767, 8.481, 19.277], [8.672, 8.721, 20.908], [4.241, 0.722, 15.406], [8.087, 4.919, 15.633], [3.574, 1.421, 19.641], [3.983, 3.868, 18.765], [1.047, 0.331, 18.459], [4.758, 1.123, 16.988], [6.165, 8.41, 15.999]]}, "run_times": ["melt and quench of 2 cells with the learned potential PET-MAD, 64 runs (170 atoms): 2,141 to 6,332 s each on 4 vCPUs (AMD EPYC, Intel Xeon).", "r²SCAN relaxation, 128 runs (170 atoms): 119 to 1,205 s each on 16 vCPUs (AMD EPYC, Intel Xeon).", "HSE06 single point, 4 runs (170 atoms): 407 to 812 s each on 16 vCPUs (AMD EPYC)."]}